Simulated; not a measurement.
{"formula": "Ca3SiN3F", "space_group": "C2/c", "property": "refractive index and optical absorption", "method": {"name": "r²SCAN by independent particles, moved to HSE06's gap, without excitons, local fields, phonons or spin–orbit coupling", "program": "dft", "known_error": "In our tests on 54 crystals with direct gaps over 1.2 eV, it missed the refractive index measured below the gap by 3% on average, while Abbe numbers were about a quarter too high, and absorption near the edge was often only half the measured."}, "notes": ["The onsets share the error of HSE06's gap. In our tests on 150 semiconductors to which it gave 1 to 4 eV, HSE06 missed the measured gap by 0.3 eV on average, and was up to about 1 eV too narrow in ionic ones.", "The remaining notes are on the crystal's structure and ground state.", "The gap in r²SCAN is typically 20 to 30% too narrow, by our tests."], "structure": {"cell": {"a": 5.193, "b": 10.361, "c": 16.271, "beta": 91.38}, "sites": [["Ca", "8f", 0.2343, 0.0131, 0.312], ["Ca", "8f", 0.2355, 0.311, 0.8725], ["Ca", "8f", 0.2433, 0.3954, 0.4757], ["Si", "8f", 0.2357, 0.305, 0.3107], ["N", "4e", 0, 0.23, 0.25], ["N", "4e", 0, 0.7963, 0.25], ["N", "8f", 0.1957, 0.4681, 0.3362], ["N", "8f", 0.2374, 0.293, 0.6023], ["F", "8f", 0.2342, 0.1055, 0.9735]], "relaxed_in": "r²SCAN", "starting_structure": "a guess, made by putting other elements into another crystal's structure, and relaxing or resizing it with learned potentials"}, "values": {"refractive_index_at_long_wavelengths": 2.04, "electronic_permittivity": 4.17, "refractive_index_at_589_nm": 2.11, "refractive_index_at_589_nm_by_polarisation": {"at 13° from a": 2.07, "at 12° from c": 2.1, "along b": 2.15}, "birefringence_at_long_wavelengths": 0.072, "birefringence_at_589_nm": 0.086, "abbe_number": 22, "onset_of_direct_absorption_at_1_per_μm_eV": 4.07, "onset_above_band_gap_eV": 0.43, "onset_of_direct_absorption_at_10_per_μm_eV": 4.5, "direct_absorption_at_589_nm_per_μm": 0, "efficiency_of_an_ideal_solar_cell_0.5_μm_thick_by_direct_absorption_percent": 0.0}, "ground_state": {"method": "r²SCAN", "program": "dft", "energy_above_hull_meV_per_atom": 0, "magnetic_order": "none"}, "notes_on_the_results": {"notes": ["Every transition is moved up by 0.67 eV, which makes the least direct gap 3.69 eV, as in HSE06. The band gap in HSE06 is 3.64 eV, and without phonons nothing is absorbed between the two.", "The transition across r²SCAN's least direct gap, at Γ, is forbidden or nearly so: its Kane energy 2|p|²/m is under 0.01 eV. The first transition at that point whose mean Kane energy is 1 eV or more lies 0.77 eV higher.", "Direct absorption that is under 1 per μm, but can still matter in a thick piece, begins at the least direct gap of 3.69 eV.", "The polarisations' onsets lie close together: their spread, from where one reaches 1 per μm to where all do, is 0.08 eV.", "Up to 11 eV, the mean ε₂, smoothed, has peaks of 4.5 at 6.0 eV and 4.6 at 8.5 eV."]}, "run_times": {"this_property": ["HSE06 single point with band energies (32 atoms, 30 k-points, bands at 5 k-points): 67 s on 16 vCPUs (AMD EPYC).", "r²SCAN single point with independent-particle optics, 2 runs (32 atoms, 48 k-points): 19 s (1 k-point for the optics, 110 empty bands) and 15 min (155 empty bands) on 16 vCPUs (AMD EPYC).", "Together these used 4.5 vCPU-hours."]}}